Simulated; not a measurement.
{"material": "amorphous Sn₀.₉Zr₀.₁O₂ on monolayer MoSe₂", "family": "amorphous insulators on monolayer channels", "design": {"channel": "MoSe2", "host": "Sn", "guest": "Zr", "share": 0.1, "nitrogen": 0}, "what": "one periodic stack of amorphous Sn₀.₉Zr₀.₁O₂ and monolayer MoSe₂, with two interfaces", "formula": "Mo12Sn39Zr4H8O90Se24", "method": "A stack is periodic, with one perfect trigonal prismatic sheet of 12 formula units between the two faces of a film of the insulator. The film was melted and quenched alone by the learned potential PET-MAD, with every mass set to 25 u, and four hydrogens on each face, which extra anions balance (two H₂O in an oxide). Restraints kept it within 21 Å, the anions apart, and each hydrogen on an anion near its face. That potential, with D3's dispersion, laid the sheet on the film and set the stack's height. Then r²SCAN+rVV10 relaxed its atoms for up to about eight steps at Γ, and r²SCAN at one other k-point lined up the sheet and the film's middle by the potentials at their atoms. The insulator's edges are medians over 6 cells of the glass alone, which PET-MAD quenched and r²SCAN relaxed. They are from PBE0 with 1/ε∞ of exact exchange, in one snapshot of PET-MAD's zero-point and 300 K vibrations. The sheet is cut from the 2H crystal, as r²SCAN+rVV10 relaxes that. Its edges are the free sheet's in HSE06, each moved as spin–orbit coupling moves r²SCAN's. The code is our DFT code, but for the crystal, the spin–orbit shifts and the glass's ε∞, which are VASP's.", "check_against_measurements": {"summary": "This method failed its check, against 20 barriers for holes by photoemission on MoS₂ and WS₂ of one or more layers. A change of insulator was 1.31 eV off (root mean square), where 0.5 was allowed and predicting no change gives 1.28. The values were 1.0 eV off, and the worst, one each of TiO₂ and ZnO, 2.5 eV. Three changes of channel on silica were 0.95 eV off, against 0.57. Six conduction edges by internal photoemission were from 0.4 eV too low to 1.4 eV too high. These figures are from before hydrogen was tethered to the anions in the melt. The channel's gap, which the barrier for electrons subtracts, is unchecked, as are the density, the permittivity and the bonds.", "properties": {}}, "caveats": ["The barriers rest on the dipoles of the film's faces, which the potential and the assumed amount of hydrogen set, and the standard errors leave that out. The potential feels no long-range field, and nothing keeps a film unpolarised. So a stack's barriers are for the film's middle, between faces whose own can differ by 2 eV. An insulator that is grown on a sheet may meet it quite differently, and its screening of the sheet's gap isn't included.", "A stack has a gap if r²SCAN gives it over 0.3 eV at its one k-point. The others are averaged in, and the mean is unsound if they are the majority.", "By our own rule, a cell is partly crystallised if its cations' strongest Bragg peak is over half a perfect crystal's. Glassy ones have 0.15 to 0.4 of it, and some lie between.", "The hybrid's gaps of these glasses can miss those of real films by about 2 eV either way. Silica's is 9.9 eV against a measured 8.9 (Afanas'ev and Stesmans, 2000).", "The quick quench leaves defects in some films, such as molecules of water, or silicon with under four anions."], "this_stack": {"electron_barrier_ev": -1.583, "hole_barrier_ev": 3.269, "r2scan_gap_at_one_k_point_ev": 0.406}, "mean_of_all_stacks": {"electron_barrier_ev": -1.547, "hole_barrier_ev": 3.233, "percent_with_a_gap": 62.5}, "partly_crystallised": false, "strongest_bragg_peak_of_the_cations": 0.213, "closest_pair_across_without_hydrogen": {"atoms": "Se–O", "angstrom": 2.81}, "hydrogens_on_no_anion": 0, "quench_ps": 15.3, "structure_from_learned_potential": {"lattice_angstrom": [[11.46, 0.0, 0.0], [-5.73, 9.924, 0.0], [0.0, 0.0, 25.677]], "sites_fractional": [["Mo", 0.1434, 0.6638, 0.0724], ["Se", 0.8097, 0.3318, 0.0065], ["Se", 0.8084, 0.3291, 0.1358], ["Mo", 0.3102, 0.9975, 0.0714], ["Se", 0.9777, 0.6656, 0.0089], ["Se", 0.9759, 0.6635, 0.1368], ["Mo", 0.1413, 0.1629, 0.0702], ["Se", 0.81, 0.8286, 0.0068], ["Se", 0.8092, 0.8311, 0.1359], ["Mo", 0.306, 0.4939, 0.0717], ["Se", 0.9757, 0.1638, 0.0057], ["Se", 0.9753, 0.1629, 0.1351], ["Mo", 0.4764, 0.8301, 0.0714], ["Se", 0.1416, 0.4971, 0.0069], ["Se", 0.1404, 0.495, 0.1364], ["Mo", 0.4753, 0.3305, 0.0708], ["Se", 0.1424, 0.9955, 0.0066], ["Se", 0.1446, 0.9994, 0.1361], ["Mo", 0.643, 0.6626, 0.0717], ["Se", 0.3083, 0.3301, 0.0059], ["Se", 0.3067, 0.3275, 0.1347], ["Mo", 0.8102, 0.9969, 0.0704], ["Se", 0.4741, 0.6603, 0.0089], ["Se", 0.4742, 0.6612, 0.1355], ["Mo", 0.6429, 0.1644, 0.0705], ["Se", 0.3094, 0.8296, 0.0072], ["Se", 0.3117, 0.832, 0.1362], ["Mo", 0.8094, 0.4969, 0.0718], ["Se", 0.4752, 0.1636, 0.0061], ["Se", 0.4771, 0.1657, 0.135], ["Mo", 0.9769, 0.8312, 0.0723], ["Se", 0.6441, 0.4977, 0.0068], ["Se", 0.6411, 0.4952, 0.1362], ["Mo", 0.9751, 0.3293, 0.071], ["Se", 0.6427, 0.9963, 0.0061], ["Se", 0.6444, 0.9995, 0.1341], ["O", 0.498, 0.4831, 0.5416], ["Sn", 0.6438, 0.8993, 0.7542], ["O", 0.2005, 0.6736, 0.3621], ["O", 0.8972, 0.7553, 0.3929], ["Sn", 0.5245, 0.8583, 0.5959], ["Sn", 0.5792, 0.4223, 0.2896], ["O", 0.0644, 0.4912, 0.6619], ["O", 0.6055, 0.9048, 0.3411], ["O", 0.4147, 0.4115, 0.3315], ["O", 0.4685, 0.7726, 0.5284], ["O", 0.4099, 0.6638, 0.3175], ["O", 0.4136, 0.1403, 0.6801], ["O", 0.9072, 0.786, 0.8638], ["O", 0.0188, 0.0635, 0.5431], ["O", 0.8386, 0.2779, 0.8613], ["O", 0.4863, 0.9372, 0.7251], ["O", 0.4051, 0.4975, 0.8163], ["O", 0.9821, 0.0822, 0.3906], ["Sn", 0.8554, 0.4776, 0.5047], ["O", 0.7451, 0.8525, 0.6988], ["O", 0.8333, 0.9253, 0.3168], ["O", 0.6843, 0.7294, 0.4692], ["O", 0.9394, 0.2548, 0.5906], ["Sn", 0.0401, 0.702, 0.3731], ["Sn", 0.6051, 0.6457, 0.6842], ["Zr", 0.7973, 0.0702, 0.3586], ["Sn", 0.3901, 0.4749, 0.6021], ["Sn", 0.6095, 0.1177, 0.4488], ["O", 0.5911, 0.3219, 0.8509], ["Sn", 0.9027, 0.203, 0.8065], ["O", 0.6626, 0.617, 0.2672], ["Zr", 0.5337, 0.3951, 0.7925], ["O", 0.0959, 0.7424, 0.6191], ["Sn", 0.4076, 0.8168, 0.365], ["Sn", 0.2136, 0.1375, 0.5546], ["O", 0.1645, 0.0345, 0.6935], ["O", 0.4551, 0.2146, 0.3168], ["Sn", 0.024, 0.5586, 0.7336], ["O", 0.4744, 0.8039, 0.8154], ["O", 0.6718, 0.1732, 0.3672], ["O", 0.2315, 0.9953, 0.5904], ["Sn", 0.816, 0.682, 0.7974], ["Sn", 0.4479, 0.3208, 0.4713], ["O", 0.9391, 0.553, 0.43], ["O", 0.8718, 0.0555, 0.8668], ["O", 0.1483, 0.3701, 0.2787], ["Sn", 0.3287, 0.0929, 0.3712], ["O", 0.8624, 0.5409, 0.914], ["O", 0.6861, 0.3342, 0.2709], ["O", 0.5007, 0.675, 0.6249], ["Sn", 0.1191, 0.2407, 0.4316], ["Sn", 0.2288, 0.3954, 0.7772], ["Sn", 0.1589, 0.6166, 0.6012], ["O", 0.8938, 0.5505, 0.7985], ["O", 0.3999, 0.9757, 0.3357], ["O", 0.7524, 0.1198, 0.282], ["Sn", 0.974, 0.2845, 0.6719], ["O", 0.044, 0.5161, 0.5362], ["O", 0.4816, 0.1868, 0.4284], ["O", 0.5128, 0.0308, 0.6245], ["O", 0.6598, 0.5736, 0.7455], ["O", 0.6227, 0.8548, 0.2345], ["O", 0.8729, 0.6454, 0.5487], ["O", 0.0162, 0.7941, 0.3023], ["O", 0.4927, 0.7029, 0.7302], ["O", 0.7633, 0.3122, 0.4536], ["O", 0.9693, 0.8465, 0.7653], ["O", 0.1968, 0.5578, 0.7696], ["O", 0.0954, 0.2966, 0.8302], ["O", 0.9317, 0.2924, 0.3626], ["Sn", 0.3468, 0.7476, 0.753], ["O", 0.1516, 0.9174, 0.3864], ["O", 0.5811, 0.7638, 0.9098], ["O", 0.2163, 0.2979, 0.5065], ["O", 0.2314, 0.4918, 0.5802], ["O", 0.6922, 0.4994, 0.4811], ["Sn", 0.7086, 0.6098, 0.415], ["Sn", 0.5757, 0.1379, 0.2927], ["O", 0.6226, 0.0732, 0.5227], ["Sn", 0.8999, 0.6734, 0.6283], ["O", 0.7244, 0.0973, 0.7641], ["O", 0.7649, 0.2336, 0.6635], ["O", 0.4192, 0.6925, 0.4228], ["O", 0.6183, 0.6753, 0.3677], ["Sn", 0.0755, 0.3496, 0.5353], ["O", 0.9618, 0.5211, 0.3286], ["Zr", 0.5919, 0.1482, 0.7076], ["O", 0.1524, 0.0897, 0.8655], ["Sn", 0.4128, 0.5474, 0.3785], ["O", 0.2606, 0.2692, 0.6134], ["O", 0.2088, 0.4187, 0.3897], ["O", 0.4175, 0.3441, 0.2343], ["O", 0.8935, 0.5966, 0.6973], ["O", 0.3952, 0.1965, 0.5284], ["O", 0.178, 0.1064, 0.3169], ["O", 0.9376, 0.8651, 0.6371], ["O", 0.3314, 0.7817, 0.6228], ["O", 0.4656, 0.9251, 0.4352], ["O", 0.1929, 0.7587, 0.7226], ["O", 0.4978, 0.025, 0.2294], ["Sn", 0.6307, 0.7613, 0.2988], ["O", 0.7555, 0.3631, 0.5655], ["Sn", 0.8736, 0.9772, 0.5954], ["Sn", 0.2977, 0.2336, 0.6894], ["O", 0.7206, 0.8186, 0.805], ["O", 0.7001, 0.6075, 0.6243], ["Sn", 0.5776, 0.8323, 0.4654], ["O", 0.271, 0.2024, 0.4218], ["O", 0.7235, 0.0132, 0.4344], ["O", 0.9498, 0.3461, 0.7451], ["O", 0.7168, 0.0076, 0.6086], ["O", 0.3355, 0.287, 0.7653], ["O", 0.9923, 0.2835, 0.4676], ["O", 0.4921, 0.4809, 0.4323], ["Zr", 0.2895, 0.9423, 0.6492], ["O", 0.7254, 0.8208, 0.561], ["O", 0.6027, 0.2951, 0.7481], ["Sn", 0.7872, 0.4124, 0.8564], ["Sn", 0.9665, 0.9625, 0.7077], ["Sn", 0.9769, 0.9674, 0.8349], ["O", 0.4433, 0.4454, 0.6737], ["O", 0.1638, 0.3167, 0.7047], ["Sn", 0.689, 0.6395, 0.5399], ["Sn", 0.1014, 0.4589, 0.3356], ["O", 0.6492, 0.5709, 0.8437], ["O", 0.6961, 0.4662, 0.3641], ["Sn", 0.2681, 0.2906, 0.2831], ["Sn", 0.8121, 0.3798, 0.3782], ["Sn", 0.5484, 0.6785, 0.8403], ["O", 0.9533, 0.0985, 0.6607], ["Sn", 0.0009, 0.9397, 0.3483], ["O", 0.9565, 0.068, 0.771], ["Sn", 0.7091, 0.1799, 0.5865], ["H", 0.9319, 0.7324, 0.2851], ["H", 0.6218, 0.8028, 0.2049], ["H", 0.7319, 0.0488, 0.2568], ["H", 0.5146, 0.9502, 0.2321], ["H", 0.7811, 0.9906, 0.8774], ["H", 0.8814, 0.6298, 0.9021], ["H", 0.1609, 0.178, 0.8611], ["H", 0.5282, 0.8068, 0.9115]]}, "structure_after_r2scan": {"lattice_angstrom": [[11.46, 0.0, 0.0], [-5.73, 9.924, 0.0], [0.0, 0.0, 25.677]], "sites_fractional": [["Mo", 0.106, 0.6562, 0.0759], ["Se", 0.7726, 0.324, 0.0095], ["Se", 0.7702, 0.3213, 0.1394], ["Mo", 0.2731, 0.99, 0.075], ["Se", 0.9408, 0.6585, 0.0121], ["Se", 0.9384, 0.6556, 0.1405], ["Mo", 0.1046, 0.1554, 0.0748], ["Se", 0.774, 0.8209, 0.0099], ["Se", 0.773, 0.8232, 0.1393], ["Mo", 0.2687, 0.4866, 0.076], ["Se", 0.9396, 0.1568, 0.0094], ["Se", 0.9374, 0.1547, 0.1392], ["Mo", 0.4387, 0.8226, 0.0747], ["Se", 0.1048, 0.4897, 0.0106], ["Se", 0.1028, 0.4876, 0.1405], ["Mo", 0.4388, 0.3235, 0.0745], ["Se", 0.1055, 0.9889, 0.0103], ["Se", 0.1072, 0.9908, 0.1402], ["Mo", 0.6061, 0.6552, 0.0748], ["Se", 0.2707, 0.3227, 0.0101], ["Se", 0.2705, 0.3199, 0.1396], ["Mo", 0.7733, 0.9885, 0.0735], ["Se", 0.4354, 0.6522, 0.0118], ["Se", 0.4379, 0.6545, 0.1392], ["Mo", 0.6048, 0.1566, 0.0735], ["Se", 0.2715, 0.8222, 0.0104], ["Se", 0.2739, 0.824, 0.1401], ["Mo", 0.7723, 0.4894, 0.0749], ["Se", 0.4375, 0.1564, 0.0093], ["Se", 0.4404, 0.1582, 0.1388], ["Mo", 0.9403, 0.824, 0.0759], ["Se", 0.6065, 0.49, 0.0095], ["Se", 0.6052, 0.4883, 0.1393], ["Mo", 0.9378, 0.3223, 0.0748], ["Se", 0.605, 0.9882, 0.009], ["Se", 0.6084, 0.9918, 0.1367], ["O", 0.5028, 0.4891, 0.5414], ["Sn", 0.6496, 0.8943, 0.7545], ["O", 0.2098, 0.6828, 0.3694], ["O", 0.9032, 0.7695, 0.3808], ["Sn", 0.535, 0.8588, 0.5966], ["Sn", 0.5868, 0.4269, 0.2925], ["O", 0.0744, 0.4914, 0.6607], ["O", 0.6166, 0.906, 0.3429], ["O", 0.4183, 0.4133, 0.3316], ["O", 0.4866, 0.7829, 0.5275], ["O", 0.4121, 0.6665, 0.3204], ["O", 0.4219, 0.1386, 0.6779], ["O", 0.9172, 0.782, 0.8618], ["O", 0.028, 0.0572, 0.5416], ["O", 0.8416, 0.2705, 0.8578], ["O", 0.4946, 0.9349, 0.7246], ["O", 0.4164, 0.4957, 0.8139], ["O", 0.9973, 0.0924, 0.3862], ["Sn", 0.8646, 0.4837, 0.5006], ["O", 0.752, 0.8504, 0.6986], ["O", 0.8456, 0.9347, 0.3119], ["O", 0.7054, 0.737, 0.4698], ["O", 0.951, 0.256, 0.5888], ["Sn", 0.0534, 0.7194, 0.376], ["Sn", 0.6126, 0.6442, 0.6837], ["Zr", 0.8102, 0.0744, 0.3559], ["Sn", 0.3946, 0.4743, 0.6022], ["Sn", 0.6329, 0.1305, 0.4462], ["O", 0.5988, 0.3176, 0.8485], ["Sn", 0.9124, 0.2003, 0.8044], ["O", 0.6684, 0.6181, 0.2675], ["Zr", 0.5424, 0.3923, 0.791], ["O", 0.1032, 0.7433, 0.6183], ["Sn", 0.4183, 0.8208, 0.3679], ["Sn", 0.2247, 0.1413, 0.5513], ["O", 0.1721, 0.0326, 0.6909], ["O", 0.4691, 0.2189, 0.3175], ["Sn", 0.0321, 0.5551, 0.733], ["O", 0.4838, 0.7997, 0.8142], ["O", 0.6775, 0.1639, 0.3658], ["O", 0.243, 0.9972, 0.586], ["Sn", 0.8252, 0.6776, 0.7961], ["Sn", 0.4742, 0.3324, 0.4707], ["O", 0.9372, 0.6074, 0.4377], ["O", 0.885, 0.0552, 0.8649], ["O", 0.164, 0.3894, 0.2783], ["Sn", 0.3394, 0.102, 0.3721], ["O", 0.874, 0.5339, 0.9138], ["O", 0.7094, 0.3385, 0.2855], ["O", 0.5072, 0.675, 0.6246], ["Sn", 0.1316, 0.2452, 0.4302], ["Sn", 0.2393, 0.3935, 0.7755], ["Sn", 0.166, 0.6175, 0.5998], ["O", 0.9022, 0.5457, 0.7973], ["O", 0.4053, 0.9771, 0.3386], ["O", 0.7507, 0.1149, 0.2788], ["Sn", 0.9848, 0.2845, 0.6702], ["O", 0.0539, 0.5208, 0.5337], ["O", 0.4985, 0.194, 0.428], ["O", 0.5237, 0.0311, 0.6235], ["O", 0.6689, 0.5712, 0.7442], ["O", 0.6119, 0.8504, 0.237], ["O", 0.8771, 0.6443, 0.5486], ["O", 0.0571, 0.8156, 0.3005], ["O", 0.4982, 0.7005, 0.728], ["O", 0.7863, 0.3323, 0.4426], ["O", 0.9765, 0.842, 0.7631], ["O", 0.2068, 0.5546, 0.7682], ["O", 0.1049, 0.2951, 0.828], ["O", 0.9374, 0.2979, 0.3546], ["Sn", 0.3543, 0.7455, 0.7526], ["O", 0.1606, 0.9323, 0.3891], ["O", 0.5812, 0.7478, 0.9119], ["O", 0.2193, 0.2986, 0.5065], ["O", 0.2375, 0.492, 0.5798], ["O", 0.6895, 0.4916, 0.4824], ["Sn", 0.7318, 0.6218, 0.4153], ["Sn", 0.5754, 0.128, 0.2938], ["O", 0.6458, 0.0872, 0.5197], ["Sn", 0.906, 0.6705, 0.6275], ["O", 0.7355, 0.0932, 0.7615], ["O", 0.7761, 0.2356, 0.662], ["O", 0.4354, 0.6991, 0.4251], ["O", 0.6292, 0.678, 0.3679], ["Sn", 0.0826, 0.3545, 0.5326], ["O", 0.9758, 0.5373, 0.3339], ["Zr", 0.6013, 0.1462, 0.7059], ["O", 0.1645, 0.0829, 0.8603], ["Sn", 0.4242, 0.5523, 0.3797], ["O", 0.2697, 0.2678, 0.6119], ["O", 0.2172, 0.4257, 0.3911], ["O", 0.4361, 0.3499, 0.235], ["O", 0.9013, 0.5914, 0.6958], ["O", 0.4092, 0.2068, 0.5276], ["O", 0.1933, 0.1196, 0.3147], ["O", 0.9435, 0.8618, 0.6366], ["O", 0.3385, 0.7835, 0.6202], ["O", 0.4866, 0.9357, 0.436], ["O", 0.1989, 0.7538, 0.7231], ["O", 0.4847, 0.0238, 0.2312], ["Sn", 0.6428, 0.7656, 0.2991], ["O", 0.7712, 0.3651, 0.5614], ["Sn", 0.8845, 0.9765, 0.594], ["Sn", 0.3063, 0.2319, 0.6877], ["O", 0.7274, 0.8142, 0.8048], ["O", 0.7056, 0.6031, 0.6246], ["Sn", 0.5972, 0.8423, 0.4647], ["O", 0.2869, 0.2115, 0.4226], ["O", 0.7453, 0.0212, 0.4334], ["O", 0.9579, 0.3435, 0.7432], ["O", 0.7287, 0.0097, 0.6061], ["O", 0.3439, 0.284, 0.7635], ["O", 0.0005, 0.2857, 0.4649], ["O", 0.5035, 0.4891, 0.4331], ["Zr", 0.297, 0.944, 0.6457], ["O", 0.7326, 0.8183, 0.5628], ["O", 0.6115, 0.2928, 0.7457], ["Sn", 0.7947, 0.4081, 0.8564], ["Sn", 0.9742, 0.9604, 0.7065], ["Sn", 0.9848, 0.9628, 0.8334], ["O", 0.4502, 0.4446, 0.673], ["O", 0.1728, 0.3153, 0.7028], ["Sn", 0.6951, 0.6384, 0.5402], ["Sn", 0.1145, 0.4711, 0.3371], ["O", 0.6589, 0.5665, 0.8423], ["O", 0.6991, 0.4728, 0.365], ["Sn", 0.2775, 0.3029, 0.2786], ["Sn", 0.8036, 0.3726, 0.3613], ["Sn", 0.5578, 0.6741, 0.8417], ["O", 0.9621, 0.0974, 0.6594], ["Sn", 0.0174, 0.9522, 0.3419], ["O", 0.9668, 0.0654, 0.7696], ["Sn", 0.7251, 0.1837, 0.5852], ["H", 0.9849, 0.7542, 0.2777], ["H", 0.5777, 0.7862, 0.2087], ["H", 0.7296, 0.0438, 0.2535], ["H", 0.5018, 0.9485, 0.2311], ["H", 0.7992, 0.9988, 0.8817], ["H", 0.8923, 0.6235, 0.9033], ["H", 0.1733, 0.1719, 0.8592], ["H", 0.5254, 0.7889, 0.9151]]}, "definitions": "The barrier for holes is the channel's valence edge less the insulator's, and that for electrons is the insulator's conduction edge less the channel's. By our own rule, the glass's valence edge passes over one filled level for every 20 anions, which in oxides usually puts it 0.2 to 0.7 eV under the highest, and with nitrogen can put it further. Its conduction edge passes over up to as many empty levels that are spread over fewer than ten atoms.", "run_times": ["r²SCAN and HSE06 on the channel in our DFT code, 2 runs (3 to 12 atoms): 10 to 58 s each on 16 vCPUs (AMD EPYC).", "melt, quench and vibrations of the glass with PET-MAD, 6 runs (111 atoms): 1,731 to 2,697 s each on 4 vCPUs (AMD EPYC).", "r²SCAN relaxation of the glass in our DFT code, 6 runs (111 atoms): 116 to 517 s each on 16 vCPUs (AMD EPYC, Intel Xeon).", "levels of the glass in our DFT code, once with HSE06 and twice with dielectric-dependent PBE0, 6 runs (111 atoms): 345 to 764 s each on 16 vCPUs (AMD EPYC, Intel Xeon).", "melt and quench of the film with PET-MAD, 16 runs (141 atoms): 1,997 to 3,163 s each on 4 vCPUs (AMD EPYC).", "relaxation of the sheet on the film with PET-MAD and D3, 16 runs (177 atoms): 268 to 805 s each on 4 vCPUs (AMD EPYC, Intel Xeon).", "r²SCAN+rVV10 relaxation of the stack in our DFT code, 16 runs (177 atoms): 80 to 367 s each on 16 vCPUs (AMD EPYC, Intel Xeon)."]}